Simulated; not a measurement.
{"formula": "RbTlMgI4", "space_group": "P2_1/m", "property": "electric field gradients and quadrupole couplings", "method": {"name": "r²SCAN+rVV10", "program": "dft", "known_error": "In our tests on 74 crystals, 83 quadrupole couplings of various elements lay typically 10% from the measured ones, and within 25% four times in five, though small ones can be far off."}, "notes": ["The gradients are for atoms at rest. Vzz is the tensor's principal value of largest size. A coupling is the size of eQVzz/h, for the isotope's tabulated quadrupole moment Q (Stone, IAEA, INDC(NDS)-0833, 2021). A site's number counts its element's sites in the structure's order.", "Spin–orbit coupling is left out, which can move the gradients at and beside Tl and I. In our tests it moved some heavy elements' by next to nothing, and Bi's in Bi₂Se₃ by over half.", "We haven't compared a gradient at Tl with measurement, so the known error doesn't cover it.", "The remaining notes are on the crystal's structure and ground state.", "Without spin–orbit coupling, the gap in r²SCAN+rVV10 of a halide of Tl or Pb is typically about 10% too narrow.", "With spin–orbit coupling a gap in r²SCAN+rVV10 is usually too narrow, so it needn't be nearer the real one than the gap without."], "structure": {"cell": {"a": 7.868, "b": 8.079, "c": 9.804, "beta": 107.85}, "sites": [["Rb", "2e", 0.2476, 0.25, 0.437], ["Tl", "2e", 0.2732, 0.25, 0.9468], ["Mg", "2e", 0.7209, 0.25, 0.8102], ["I", "2e", 0.9146, 0.25, 0.624], ["I", "2e", 0.9168, 0.25, 0.09], ["I", "4f", 0.5124, 0.0081, 0.2489]], "relaxed_in": "r²SCAN+rVV10", "starting_structure": "a calculated one from the Alexandria database"}, "values": {"sites": {"Rb": {"Vzz_1e21_V_per_m2": -1.45, "asymmetry": 0.21, "isotope": "87Rb", "quadrupole_coupling_size_MHz": 4.69, "highest_NQR_line_MHz": 2.36}, "Tl": {"Vzz_1e21_V_per_m2": 7.02, "asymmetry": 0.54}, "Mg": {"Vzz_1e21_V_per_m2": 0.29, "asymmetry": 0.47, "isotope": "25Mg", "quadrupole_coupling_size_MHz": 1.4, "highest_NQR_line_MHz": 0.403}, "I1": {"Vzz_1e21_V_per_m2": 17.8, "asymmetry": 0.2, "Vzz_axis": "towards a neighbouring Mg", "isotope": "127I", "quadrupole_coupling_size_MHz": 295, "highest_NQR_line_MHz": 87.9}, "I2": {"Vzz_1e21_V_per_m2": 17.8, "asymmetry": 0.33, "Vzz_axis": "towards a neighbouring Mg", "isotope": "127I", "quadrupole_coupling_size_MHz": 296, "highest_NQR_line_MHz": 87.1}, "I3": {"Vzz_1e21_V_per_m2": 10.3, "asymmetry": 0.18, "Vzz_axis": "towards a neighbouring Mg", "isotope": "127I", "quadrupole_coupling_size_MHz": 171, "highest_NQR_line_MHz": 50.9}}}, "ground_state": {"method": "r²SCAN+rVV10", "program": "dft", "energy_above_hull_meV_per_atom": 27, "magnetic_order": "none"}, "notes_on_the_results": {"notes": ["By Löwdin's projections, I1's p orbital along the axis of Vzz holds 1.82 electrons, and the two across it 1.90 each on average; I2's p orbital along the axis of Vzz holds 1.82 electrons, and the two across it 1.88 each on average; I3's p orbital along the axis of Vzz holds 1.84 electrons, and the two across it 1.86 each on average. These counts move charge from anions to cations, so they compare only between sites with like neighbours, and to about 0.03 electron. In our tests an imbalance of under 0.2 electron followed the gradient poorly."]}, "run_times": {"this_property": ["r²SCAN+rVV10 single point with electric field gradients (14 atoms, 72 k-points): 13 s on 16 vCPUs (Intel Xeon).", "r²SCAN+rVV10 single point (14 atoms, 72 k-points): 26 s on 16 vCPUs (Intel Xeon).", "Together these used 10 vCPU-minutes."]}}